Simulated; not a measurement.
{"formula": "KTeF5", "space_group": "Pbcm", "property": "lattice thermal conductivity", "of": {"temperature_K": 600}, "method": {"name": "the phonons' Boltzmann equation by relaxation times, with three-phonon and isotope scattering, and wave-like tunnelling between branches, on forces from r²SCAN", "program": "The DFT code and phono3py 4.13, with our own scripts for the force constants", "known_error": "In our tests near 300 K, some in PBEsol, crystals that were too anharmonic for this method or had imaginary modes came out at 0.3 to 4 times the measured value."}, "notes": ["An element's sites are numbered in the order in which the structure lists them.", "Wavevectors q are in the reciprocal axes of the conventional cell.", "The values leave out spin–orbit coupling.", "The remaining notes are on the crystal's structure and ground state.", "The gap of a halide in r²SCAN is typically 25 to 35% too narrow, by our tests."], "caution": "Some of these results are doubtful; see the notes after them.", "structure": {"cell": {"a": 4.665, "b": 9.184, "c": 11.32}, "sites": [["K", "4c", 0.0071, 0.25, 0], ["Te", "4d", 0.3809, 0.0609, 0.25], ["F", "4d", 0.0968, 0.2089, 0.25], ["F", "8e", 0.1161, 0.512, 0.6268], ["F", "8e", 0.4717, 0.693, 0.1259]], "relaxed_in": "r²SCAN", "starting_structure": "a measured one from the Crystallography Open Database"}, "values": {"conductivity_W_per_m_K": null}, "ground_state": {"method": "r²SCAN", "program": "dft", "energy_above_hull_meV_per_atom": 0, "magnetic_order": "none"}, "notes_on_the_results": {"notes": ["The conductivity isn't settled, since the fitted force constants give imaginary phonons, among them one of 9i cm⁻¹ at q = (1/2, 0, 0) (in the Brillouin zone of Pbcm), with 51% of its kinetic energy on Te and 47% on F (26% on F2 and 21% on F3), which may be the fit's error or a real instability.", "With the imaginary modes simply left out, phono3py gives 0.48 W/(m K) at 600 K, as a mean over directions, with principal values from 0.43 to 0.58. That is by relaxation times and tunnelling, and without four-phonon scattering. It may be far off, and counts as no value. In our test in DFT, five real crystals with modes of up to 110i cm⁻¹ came out at 0.3 to 1.9 times their measured conductivities.", "Its harmonic spectrum, by frozen waves, leaves it unsettled whether any mode is imaginary. The lowest came out at 4i cm⁻¹ at q = (1/2, 0, 0)."]}, "run_times": {"this_property": ["Drawing of randomly displaced supercells: 2 s on 4 vCPUs (AMD EPYC).", "r²SCAN single point, 54 runs: from 8 s (84 atoms, 2 k-points) to 35 s (140 atoms, 4 k-points) on 16 vCPUs (AMD EPYC), summing to 15 min.", "r²SCAN DFPT permittivity and Born charges with their ground state (28 atoms, 24 k-points, further k-points of its own for the field's response): 32 s on 16 vCPUs (AMD EPYC).", "phono3py, harmonic phonons, after a fit of force constants to given forces (28 atoms, 225 q-points): 2.5 min on 16 vCPUs (AMD EPYC).", "phono3py, phonon Boltzmann transport by relaxation times with three-phonon scattering, after a fit of force constants to given forces (28 atoms, 225 q-points): 4.4 min on 16 vCPUs (AMD EPYC).", "Together these used 5.9 vCPU-hours."]}}